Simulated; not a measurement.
{"material": "amorphous Si₅₄B₂₇Zn₁₄Ca₅ oxide", "nominal_atomic_percent": {"B": 10.09, "Ca": 1.87, "O": 62.62, "Si": 20.19, "Zn": 5.23}, "how_its_cells_were_made": "The learned potential PET-MAD-S 1.6 cooled 6 melts of about 99 atoms (starting temperature 3800 to 4500 K) at 100 to 120 K/ps, with its pressure corrected to DFT's, to 45% of their starting temperature, and then to 300 K in a few ps. VASP, in r²SCAN+rVV10 without spin, then relaxed each glass's atoms and volume at 0 K. Springs kept the hot anions from pairing. So fast a quench leaves more disorder than a real glass has, and the composition may really crystallise or unmix.", "caution": "Some of these results are doubtful; see the notes after them.", "cells": 6, "density": {"method": "The volume that VASP's r²SCAN+rVV10 gave after the learned potential's quench.", "known_error": "It was 4% from the measured density (root mean square) in 45 oxide glasses and dense films.", "g_per_cm3": 2.41}, "thermal_conductivity": {"method": "Calculated by the harmonic theory of Allen and Feldman, in r²SCAN+rVV10 without spin, by our plane-wave PAW DFT code. That relaxed each cell's atoms again at its volume, to 0.003 eV/Å, and found its force constants by perturbation theory, at 500 eV and Γ. They were interpolated to 4×4×4 wavevectors, with the long-ranged forces of the Born charges. A mode's diffusivity sums its couplings to the others by the heat flux, and we gave that sum's delta function a Gaussian's standard deviation of 1.5 to 1.6 meV, which is four spacings of the lower half of the modes. The modes have Bose–Einstein statistics, and the structure is frozen at every temperature. Anharmonicity, the long free paths of sound waves, any electrons' heat and a film's interfaces are left out.", "known_error": "It usually reads low, and it failed its check on films. For about 55 bulk oxide glasses at room temperature, it gave a median 0.8 of the measured value, and 0.65 to 1.1 for eight in ten. About a quarter of those were measured as diffusivities, which we multiplied by our own heat capacities. For 19 oxide and nitride films the median was 0.8 too, but that range was 0.5 to 1.6, and it predicted the changes between one laboratory's films no better than assuming none. In–Zn and In–Ga–Zn oxides read 0.45 to 0.75, and no oxide of Hf or Zr could be checked. Other temperatures are nearly unchecked, and the cold values can be much lower still, as Si₃N₄'s was at 100 K.", "numerical_tests": "In tests on three to fourteen oxide cells each, other k-points, a higher cutoff or HSE06 moved the value at 300 K by under 2%. Twice the atoms moved Al₂O₃'s by 2%, and SiO₂'s by −1 ± 8%. VASP's force constants, with our own sum, agreed within 3% in two cells.", "at_300_k_w_per_m_k": 0.673, "its_standard_error_over_the_cells": 0.02, "by_cell_at_300_k_w_per_m_k": {"1": 0.623, "2": 0.783, "3": 0.699, "4": 0.639, "5": 0.664, "6": 0.627}, "thermal_diffusivity_at_300_k_mm2_per_s": 0.392, "by_temperature_w_per_m_k": {"100 K": 0.362, "150 K": 0.481, "200 K": 0.564, "250 K": 0.626, "300 K": 0.673, "400 K": 0.739, "500 K": 0.781, "600 K": 0.81}}, "minimum_thermal_conductivity": {"method": "Cahill and Pohl's formula, for comparison, with the speeds of sound from Voigt's averages of VASP's r²SCAN+rVV10 elastic constants. For those a learned potential proposed how the ions follow a strain.", "known_error": "For about 75 oxides and nitrides, the value at 300 K was a median 1.0 times the measured one, and 0.7 to 1.6 for eight in ten. Such cells' Young's moduli average about a fifth under the measured ones, so the speeds are probably a tenth low.", "longitudinal_and_transverse_speeds_km_per_s": [4.9, 2.85], "at_300_k_w_per_m_k": 0.9, "at_high_temperature_w_per_m_k": 0.99}, "thermodynamics": {"method": "Our harmonic sums over the same r²SCAN+rVV10 modes of our DFT code, at constant volume.", "known_error": "They weren't checked against measurements. They leave out anharmonicity, expansion, the glass transition and the configurational entropy.", "heat_capacity_j_per_g_k": {"100 K": 0.286, "150 K": 0.421, "200 K": 0.536, "250 K": 0.632, "300 K": 0.713, "400 K": 0.839, "500 K": 0.927, "600 K": 0.989}, "vibrational_entropy_at_300_k_j_per_k_and_mole_of_atoms": 15.6, "zero_point_energy_mev_per_atom": 104.0}, "vibrations": {"method": "Our sums over the same harmonic r²SCAN+rVV10 modes and Allen–Feldman diffusivities of our DFT code, with the cells pooled. A participation ratio is 1 where all atoms share a mode's energy equally.", "known_error": "They weren't checked against measurements. In four cells of various glasses, VASP's wavenumbers agreed within about 5 cm⁻¹ (root mean square). So small a cell describes the lowest band poorly, and overstates a localised mode's participation ratio.", "columns": ["per cent of the modes", "their mean diffusivity in mm²/s", "per cent of the conductivity at 300 K", "their mean participation ratio at Γ", "per cent of the infrared intensity at Γ, by the Born charges of every cell"], "by_wavenumber_per_cm": {"0 to 100": [8.7, 0.661, 24.3, 0.32, 0.2], "100 to 200": [13.1, 0.514, 27.5, 0.37, 0.9], "200 to 300": [11.0, 0.404, 16.8, 0.4, 1.5], "300 to 400": [10.7, 0.35, 12.7, 0.43, 2.9], "400 to 500": [10.0, 0.278, 8.3, 0.4, 6.6], "500 to 600": [6.9, 0.18, 3.1, 0.28, 4.2], "600 to 700": [6.3, 0.213, 2.7, 0.24, 3.1], "700 to 800": [5.5, 0.235, 2.1, 0.27, 3.4], "800 to 900": [4.5, 0.115, 0.7, 0.19, 5.1], "900 to 1000": [4.6, 0.091, 0.4, 0.11, 11.8], "1000 to 1100": [6.6, 0.158, 0.7, 0.15, 22.1], "1100 to 1200": [5.5, 0.211, 0.6, 0.16, 13.3], "1200 to 1300": [1.8, 0.1, 0.1, 0.07, 4.8], "1300 to 1400": [2.3, 0.148, 0.1, 0.07, 11.5], "1400 to 1500": [2.1, 0.174, 0.1, 0.06, 6.8], "1500 to 1600": [0.2, 0.064, 0.0, 0.02, 0.6], "1600 to 1700": [0.1, 0.001, 0.0, 0.03, 0.0], "2000 to 2100": [0.2, 0.034, 0.0, 0.02, 1.0]}}, "dielectric_response": {"method": "Perturbation theory in r²SCAN+rVV10 by our DFT code, on a shifted 2×2×2 mesh, with the ions' part from the harmonic modes at Γ. One soft mode can dominate that part in a cell, so these are medians over every cell.", "known_error": "These weren't themselves checked against measurements. In 356 oxide cells both constants were a median 2% above those of a method in VASP, whose static constant erred by about 25% against measured oxides. That one was 1.6 to 1.8 times too high for five of nine films with much La or Zr, and only 0.4 to 0.6 of the four highest measured constants, those of Nb₂O₅, SrTa₂O₆, LaLuO₃ and a bismuth borate.", "electronic_dielectric_constant": 2.26, "static_dielectric_constant": 4.63, "mean_born_charges_e": {"B": 2.18, "Ca": 2.35, "O": -1.6, "Si": 3.17, "Zn": 1.89}}, "notes_on_the_results": {"caution": ["In these cells, as last relaxed in r²SCAN+rVV10 by our DFT code, boron has only two neighbours within 2 Å at 3 of 60 sites. The learned potential's fast quench often leaves such atoms, which a real glass needn't have. In r²SCAN+rVV10, cells with them typically have a harmonic mode at 1,800 to 2,100 cm⁻¹, which cells without them lack."]}, "run_times": ["r²SCAN+rVV10 relaxation, perturbation theory with a field and Allen–Feldman sums in our DFT code, 6 runs (99 atoms): 416 to 537 s each on 16 vCPUs (AMD EPYC)."]}